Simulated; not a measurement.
{"material": "amorphous SiO₂/largely crystalline HfO₂ with an oxide layer of 50% In and 50% Na", "family": "dipole layers between amorphous silica and largely crystalline hafnia", "design": {"dopant": "Na", "codopant": "In", "share": 50}, "added_cations_1e14_per_cm2": {"In": 3.63, "Na": 3.63}, "method": "Learned potentials made this structure. NEP89 quenched the two films, and PET-MAD relaxed them, and then, with every mass set to 25 u, melted the middle of the stack at 5000 K, held it at 3200 K for 4.5 ps, cooled it to 1400 K in 9 ps and then to 100 K, and relaxed it. r²SCAN at 500 eV (PAW, Γ point, dipole correction) then relaxed it for up to 12 steps, towards 0.12 eV/Å. Atoms tagged 0 stayed where the potentials put them, and those tagged 2 moved as one body. The undoped stacks' and crystalline oxides' values were calculated beforehand in the DFT code, with the same PAW files. A threshold shift is the vacuum step of a blank, which is the same stack with a layer of HfO₂, less this stack's.", "check_against_measurements": "This method missed its check: for six elements, differences between mean shifts were 0.32 V off, where 0.25 was allowed and predicting no change gives 0.44. That supports a large change's direction, and not its size. The other quantities are unchecked. No measured shift was compared for In. No measured shift was compared for Na.", "limits": "There is no silicon channel, gate metal or fixed charge, and the layer was put at the interface by hand. The potentials have no explicit long-range electrostatics. PET-MAD's energies favour large dipoles more than r²SCAN's do, so it probably exaggerates differences between layers. The slab's free faces can set its gap. The melt's height is fixed by an assumed volume for each oxide, which the added thickness mostly repeats.", "note": "This is one small glass. Its step scatters from glass to glass by 0.6 to 1.2 V, depending on the layer, so only the mean of many is a prediction. A state's shares are as the DFT code divides it among the atoms, and another division would give other shares.", "zero_of_the_shifts": "The blank only adds HfO₂ to HfO₂, which should shift nothing, yet its vacuum step lies 0.26 ± 0.05 V from that of the stack with no layer, for an unknown cause. So the zero of these shifts is unsure by about that much, and those from the blank were mostly more negative than the measured ones.", "threshold_shift_of_all_cells_V": {"mean": -0.918, "standard_error": 0.085, "cells": 128, "mean_from_the_stack_with_no_layer": -0.653}, "r2SCAN": {"vacuum_step_hafnia_less_silica_eV": -0.108, "slab_gap_eV": 3.344, "highest_filled_state_shares": {"O": 0.94, "Si": 0.01, "Hf": 0.04, "Na": 0.0, "In": 0.01}, "lowest_empty_state_shares": {"O": 0.58, "Si": 0.12, "Hf": 0.06, "Na": 0.04, "In": 0.2}, "threshold_shift_V": -1.532, "largest_force_left_eV_per_angstrom": 0.112, "dopants": {"In": {"effective_coordination_number": 5.32, "oxygen_bond_angstrom": 2.171, "share_of_its_oxygens_on_Si": 0.16, "share_of_its_oxygens_on_Hf": 0.89}, "Na": {"effective_coordination_number": 4.08, "oxygen_bond_angstrom": 2.428, "share_of_its_oxygens_on_Si": 0.59, "share_of_its_oxygens_on_Hf": 0.59}}, "Si_O_Si_bridges": 44, "oxygens_on_one_Si": 7, "O_O_bonds": 0}, "HSE06_on_that_structure": {"vacuum_step_hafnia_less_silica_eV": -0.185, "slab_gap_eV": 4.408}, "structure_from_the_learned_potentials": {"cell_angstrom": [10.5, 10.5, 29.0], "elements": "O O Si O Si O Si O O O O Si O Si O O Si O O O O O O Si O O O O Si O O O Si Si Si O O Si O O Si O Si O O Si Si O O Si O Si Si O Si Si O O O O O O O O O O O Si O O Si Si O O Hf Hf O O O Hf Hf O O O O Hf Hf O Hf O Hf Hf O O O O O O O Hf Hf O O O O O O O O O Hf Hf O O O Hf Hf O O Hf O Hf O O O O Hf O Hf Hf O Hf Hf O O O O O Hf O Hf O O O O Na In Na O O In O Na O O In In Na O O", "tags": "0000110011101101010100000011000010000101101100111010111101000110010010101112212211121221222121112122111121111221121212222122211122211222121212211111111111111111", "positions_angstrom": [[2.664, 7.051, 7.705], [5.564, 3.476, 8.177], [6.219, 0.589, 7.207], [2.446, 10.055, 9.117], [4.447, 3.871, 12.041], [8.092, 1.801, 10.931], [6.163, 3.412, 6.676], [1.375, 8.033, 5.673], [8.22, 9.191, 11.965], [6.637, 6.319, 10.219], [0.903, 5.422, 11.477], [8.824, 4.387, 7.494], [4.22, 4.305, 15.034], [5.779, 1.436, 13.696], [7.292, 1.156, 8.319], [1.538, 7.738, 10.199], [5.41, 6.345, 6.183], [4.14, 6.981, 10.106], [6.736, 7.254, 5.874], [10.331, 9.604, 10.356], [0.376, 8.959, 7.924], [8.032, 5.595, 8.174], [9.531, 3.603, 8.735], [0.558, 3.048, 8.757], [3.46, 4.846, 8.755], [6.916, 9.828, 6.472], [5.33, 2.787, 12.863], [5.764, 8.065, 11.918], [0.179, 8.973, 6.326], [4.008, 6.889, 5.489], [3.392, 2.081, 8.777], [5.607, 4.732, 5.859], [1.291, 3.88, 11.745], [7.649, 8.38, 6.664], [3.836, 6.4, 8.632], [9.908, 4.815, 6.354], [5.872, 1.86, 6.21], [9.503, 8.442, 11.215], [5.21, 6.528, 7.781], [10.498, 7.787, 12.287], [0.18, 2.799, 14.597], [7.77, 8.082, 8.275], [5.352, 6.685, 11.149], [9.012, 7.223, 10.261], [9.162, 8.438, 6.027], [3.307, 0.58, 8.155], [7.836, 6.787, 9.242], [9.989, 1.339, 14.77], [9.419, 3.665, 15.191], [0.934, 4.253, 6.248], [2.845, 3.768, 12.259], [4.21, 3.451, 9.041], [7.353, 0.952, 9.9], [5.943, 10.484, 12.87], [1.112, 9.083, 9.382], [6.59, 9.449, 11.818], [0.987, 2.714, 5.627], [4.752, 3.381, 10.535], [1.383, 4.032, 7.778], [1.86, 5.415, 5.615], [4.829, 0.07, 7.903], [1.064, 3.063, 10.317], [6.488, 10.167, 10.329], [2.594, 0.757, 6.7], [7.766, 3.491, 6.695], [1.492, 3.168, 15.476], [0.278, 0.039, 5.819], [2.464, 6.873, 6.085], [5.068, 5.401, 12.137], [0.528, 1.597, 8.008], [1.387, 7.015, 11.739], [1.073, 1.298, 6.478], [2.338, 1.634, 17.524], [2.161, 8.87, 17.696], [8.965, 8.816, 19.426], [2.526, 8.807, 23.091], [1.056, 8.81, 21.697], [4.936, 3.492, 19.875], [9.026, 8.818, 21.49], [2.528, 1.805, 23.09], [8.966, 1.902, 19.416], [10.235, 0.153, 19.835], [0.366, 6.825, 15.955], [1.38, 0.058, 23.511], [10.14, 8.954, 17.84], [2.527, 5.303, 23.088], [10.444, 3.556, 21.975], [2.385, 0.072, 19.602], [7.78, 5.309, 23.075], [3.825, 7.056, 23.46], [5.19, 7.058, 21.985], [3.552, 1.82, 19.38], [3.824, 0.056, 23.466], [7.363, 5.309, 17.62], [7.687, 3.68, 19.702], [7.676, 10.336, 19.329], [9.027, 1.808, 21.493], [7.527, 5.56, 14.56], [1.059, 5.306, 21.692], [5.188, 0.057, 21.987], [3.457, 5.294, 19.288], [7.548, 1.926, 17.98], [4.929, 0.169, 19.854], [7.735, 7.263, 19.207], [3.772, 8.811, 21.504], [2.105, 5.372, 17.691], [10.131, 1.721, 17.694], [4.84, 5.025, 17.776], [4.912, 1.904, 17.786], [6.302, 8.809, 21.691], [5.191, 3.556, 21.984], [8.148, 1.806, 15.914], [10.19, 3.514, 19.806], [6.304, 1.806, 21.698], [2.427, 3.505, 19.451], [10.445, 7.058, 21.973], [3.557, 8.811, 19.327], [9.077, 7.061, 23.443], [6.634, 0.055, 23.509], [7.779, 8.809, 23.076], [9.03, 5.31, 21.49], [6.177, 0.226, 18.07], [1.38, 3.558, 23.511], [9.075, 0.06, 23.453], [3.776, 1.804, 21.504], [9.986, 5.184, 17.765], [1.002, 0.049, 18.135], [2.431, 7.096, 19.465], [7.782, 1.806, 23.08], [10.442, 0.06, 21.978], [3.824, 3.553, 23.46], [6.271, 3.575, 18.262], [8.765, 5.383, 19.325], [6.304, 5.309, 21.69], [6.635, 3.561, 23.506], [1.382, 7.055, 23.506], [4.886, 7.039, 19.807], [9.075, 3.559, 23.446], [0.943, 7.092, 17.883], [3.776, 5.304, 21.504], [5.904, 5.152, 15.648], [1.058, 1.809, 21.695], [6.636, 7.059, 23.504], [7.328, 1.762, 14.049], [5.585, 7.064, 16.025], [7.851, 3.852, 13.068], [0.954, 3.54, 17.854], [2.458, 6.029, 14.79], [4.653, 1.118, 14.804], [6.669, 3.278, 16.165], [9.187, 5.686, 15.769], [7.122, 0.103, 16.283], [9.252, 0.866, 12.668], [10.222, 7.018, 19.749], [5.058, 9.034, 17.888], [3.547, 2.53, 15.882], [6.011, 7.063, 18.027], [5.278, 9.172, 15.304], [0.397, 3.167, 12.953], [2.576, 7.076, 12.734]]}, "structure_after_r2SCAN": {"cell_angstrom": [10.5, 10.5, 29.0], "elements": "O O Si O Si O Si O O O O Si O Si O O Si O O O O O O Si O O O O Si O O O Si Si Si O O Si O O Si O Si O O Si Si O O Si O Si Si O Si Si O O O O O O O O O O O Si O O Si Si O O Hf Hf O O O Hf Hf O O O O Hf Hf O Hf O Hf Hf O O O O O O O Hf Hf O O O O O O O O O Hf Hf O O O Hf Hf O O Hf O Hf O O O O Hf O Hf Hf O Hf Hf O O O O O Hf O Hf O O O O Na In Na O O In O Na O O In In Na O O", "tags": "0000110011101101010100000011000010000101101100111010111101000110010010101112212211121221222121112122111121111221121212222122211122211222121212211111111111111111", "positions_angstrom": [[2.664, 7.051, 7.705], [5.564, 3.476, 8.177], [6.219, 0.589, 7.207], [2.446, 10.055, 9.117], [4.554, 3.94, 12.053], [8.359, 1.743, 10.825], [6.163, 3.412, 6.676], [1.375, 8.033, 5.673], [8.31, 9.107, 11.975], [6.666, 6.4, 10.208], [1.06, 5.475, 11.298], [8.824, 4.387, 7.494], [4.514, 4.54, 14.56], [6.064, 1.547, 13.569], [7.292, 1.156, 8.319], [1.595, 7.761, 10.133], [5.41, 6.345, 6.183], [4.165, 7.013, 10.082], [6.736, 7.254, 5.874], [10.361, 9.592, 10.358], [0.376, 8.959, 7.924], [8.032, 5.595, 8.174], [9.531, 3.603, 8.735], [0.558, 3.048, 8.757], [3.46, 4.846, 8.755], [6.916, 9.828, 6.472], [5.499, 2.801, 12.699], [5.781, 8.133, 11.906], [0.179, 8.973, 6.326], [4.008, 6.889, 5.489], [3.392, 2.081, 8.777], [5.607, 4.732, 5.859], [1.433, 3.951, 11.628], [7.649, 8.38, 6.664], [3.836, 6.4, 8.632], [9.908, 4.815, 6.354], [5.872, 1.86, 6.21], [9.579, 8.387, 11.208], [5.21, 6.528, 7.781], [10.611, 7.746, 12.25], [0.441, 3.042, 14.432], [7.77, 8.082, 8.275], [5.376, 6.755, 11.135], [9.096, 7.189, 10.22], [9.162, 8.438, 6.027], [3.307, 0.58, 8.155], [7.875, 6.796, 9.238], [10.299, 1.565, 14.62], [9.696, 3.921, 15.027], [0.934, 4.253, 6.248], [2.942, 3.81, 12.222], [4.21, 3.451, 9.041], [7.491, 0.924, 9.877], [6.156, 10.533, 12.862], [1.121, 9.099, 9.367], [6.709, 9.446, 11.824], [0.987, 2.714, 5.627], [4.775, 3.463, 10.516], [1.383, 4.032, 7.778], [1.86, 5.415, 5.615], [4.829, 0.07, 7.903], [1.154, 3.066, 10.263], [6.625, 10.156, 10.329], [2.594, 0.757, 6.7], [7.766, 3.491, 6.695], [1.8, 3.507, 15.172], [0.278, 0.039, 5.819], [2.464, 6.873, 6.085], [5.172, 5.469, 12.112], [0.528, 1.597, 8.008], [1.51, 7.04, 11.656], [1.073, 1.298, 6.478], [2.722, 2.014, 17.182], [2.57, 9.253, 17.299], [9.363, 9.222, 19.035], [2.958, 9.216, 22.692], [1.488, 9.219, 21.298], [5.352, 3.918, 19.476], [9.458, 9.227, 21.091], [2.96, 2.214, 22.691], [9.366, 2.303, 19.036], [10.646, 0.538, 19.45], [0.618, 7.183, 15.609], [1.812, 0.467, 23.112], [10.542, 9.359, 17.448], [2.959, 5.712, 22.689], [10.876, 3.965, 21.576], [2.793, 0.451, 19.223], [8.212, 5.718, 22.676], [4.257, 7.465, 23.062], [5.622, 7.467, 21.586], [3.945, 2.214, 19.02], [4.256, 0.465, 23.067], [7.786, 5.695, 17.152], [8.1, 4.101, 19.277], [8.084, 10.741, 18.967], [9.459, 2.217, 21.094], [7.864, 5.795, 14.108], [1.491, 5.715, 21.293], [5.62, 0.466, 21.588], [3.876, 5.708, 18.881], [7.906, 2.308, 17.623], [5.33, 0.558, 19.47], [8.144, 7.67, 18.738], [4.204, 9.22, 21.106], [2.523, 5.798, 17.258], [10.537, 2.11, 17.364], [5.232, 5.403, 17.323], [5.297, 2.289, 17.443], [6.734, 9.218, 21.292], [5.623, 3.966, 21.586], [8.453, 2.11, 15.607], [10.606, 3.911, 19.432], [6.736, 2.215, 21.299], [2.848, 3.923, 19.047], [10.877, 7.467, 21.574], [3.952, 9.186, 18.941], [9.509, 7.47, 23.044], [7.066, 0.464, 23.11], [8.211, 9.218, 22.678], [9.462, 5.718, 21.091], [6.554, 0.597, 17.735], [1.812, 3.967, 23.112], [9.507, 0.469, 23.054], [4.208, 2.213, 21.105], [10.395, 5.551, 17.423], [1.399, 0.435, 17.766], [2.828, 7.485, 19.084], [8.214, 2.215, 22.682], [10.874, 0.469, 21.579], [4.256, 3.962, 23.062], [6.656, 3.976, 17.857], [9.176, 5.793, 18.95], [6.736, 5.718, 21.292], [7.067, 3.97, 23.107], [1.814, 7.464, 23.107], [5.307, 7.412, 19.375], [9.507, 3.968, 23.047], [1.316, 7.502, 17.485], [4.208, 5.712, 21.105], [6.205, 5.467, 15.158], [1.49, 2.218, 21.297], [7.068, 7.468, 23.105], [7.625, 1.946, 13.752], [5.934, 7.377, 15.564], [8.278, 3.996, 12.722], [1.346, 3.95, 17.504], [2.652, 6.106, 14.652], [4.969, 1.291, 14.723], [6.949, 3.616, 15.768], [9.441, 6.001, 15.464], [7.494, 0.386, 15.973], [9.524, 0.874, 12.588], [10.628, 7.432, 19.347], [5.449, 9.395, 17.5], [3.912, 2.852, 15.601], [6.416, 7.437, 17.561], [5.342, 9.471, 15.109], [0.469, 3.317, 12.782], [2.734, 7.115, 12.602]]}, "run_times": ["melt and quench of 2 cells with the learned potential PET-MAD, 64 runs (160 atoms): 1,886 to 6,805 s each on 4 vCPUs (AMD EPYC, Intel Xeon).", "r²SCAN relaxation, 128 runs (160 atoms): 115 to 591 s each on 16 vCPUs (AMD EPYC, Intel Xeon).", "HSE06 single point, 4 runs (160 atoms): 429 to 851 s each on 16 vCPUs (AMD EPYC, Intel Xeon)."]}